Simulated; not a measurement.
{"formula": "Ta2Te3", "space_group": "C2/m", "property": "core-level shift in X-ray photoemission", "of": {"line": "Te 3d", "reference": "NiTe₂, in space group 164"}, "method": {"name": "r²SCAN without spin–orbit coupling, with a core electron lifted to the Fermi level on one atom in a supercell of 50 atoms, and the valence electrons relaxed (ΔSCF). Our own script subtracts the reference crystal's result", "program": "VASP 6.6.1", "known_error": "In our tests on 43 lines of metals it missed the measured shifts by 0.3 eV on average, and Pd's and Pt's in intermetallics were about 0.6 too high."}, "notes": ["The sites of Te are numbered as the structure lists them, and a value without a site is the mean over its atoms.", "A positive shift is a higher binding energy than the reference's. The initial-state part is from the level's depth in the ground state, and the screening part is positive where the hole is screened less well than in the reference. Satellites, vibrations and surfaces are left out.", "The level's depth is from the crystal's own cell, and the screening part from two runs of the supercell with the same settings, with the hole and without. There the hole's atom is a species of its own, and the others may have softer PAW files.", "The reference was calculated at its measured structure."], "caution": "The crystal's structure or ground state is in some doubt; see the notes after the results.", "values": {"binding_energy_from_the_fermi_level_eV": 572.38, "binding_energy_shift_eV": -0.24, "initial_state_part_eV": -0.78, "screening_part_eV": 0.55, "binding_energy_from_the_fermi_level_by_site_eV": {"Te1": 572.58, "Te2": 572.23, "Te3": 572.34}, "binding_energy_shift_by_site_eV": {"Te1": -0.04, "Te2": -0.39, "Te3": -0.28}, "initial_state_part_by_site_eV": {"Te1": -0.61, "Te2": -0.9, "Te3": -0.85}, "screening_part_by_site_eV": {"Te1": 0.57, "Te2": 0.51, "Te3": 0.57}, "counted_from": "the Fermi level", "reference_counted_from": "the Fermi level"}, "structure": {"cell": {"a": 14.673, "b": 3.518, "c": 12.294, "beta": 123.47}, "sites": [["Ta", "4i", 0.0835, 0, 0.1448], ["Ta", "4i", 0.2721, 0, 0.6117], ["Te", "4i", 0.0695, 0, 0.361], ["Te", "4i", 0.3104, 0, 0.2878], ["Te", "4i", 0.3968, 0, 0.0277]], "relaxed_in": "r²SCAN+rVV10", "starting_structure": "a measured one from the Crystallography Open Database"}, "ground_state": {"method": "r²SCAN+rVV10", "program": "our DFT code", "energy_above_hull_meV_per_atom": 0, "magnetic_order": "none"}, "notes_on_the_results": {"notes": ["The remaining notes are on the crystal's structure and ground state.", "Learned potentials relaxed some other structures of this formula and put them higher, and DFT didn't calculate them, so one may still be lower."]}, "run_times": {"this_property": ["VASP, r²SCAN ground state with its core levels, 2 runs: 87 s (3 atoms, 3,757 k-points) and 2.9 min (10 atoms, 400 k-points) on 16 vCPUs (AMD EPYC).", "VASP, r²SCAN ΔSCF core-level binding energy from a ground state and a core-hole run, 4 runs: from 8.8 min to 11 min (both of those: 50 atoms, 3×3×3 k-mesh) on 16 vCPUs, summing to 39 min.", "Together these used 12 vCPU-hours.", "Its runs, timed or not, include those on its reference."]}}